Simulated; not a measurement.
{"formula": "PtHg", "space_group": "P4/mmm", "property": "sound speeds, the Debye temperature, and rough estimates of the thermal conductivity", "method": {"name": "Christoffel's equation for sound, starting from the crystal as relaxed in vdW-DF2", "program": "VASP 6.6.1", "run_in": "vdW-DF2", "by_quantity": ["Debye temperature, longitudinal speed of sound, transverse speed of sound: vdW-DF2, from the elastic constants"], "in_general": "The elastic constants, from strained cells in the ground state's own method, give the speeds and the Debye temperature. Cahill's model gives the conductivity of a glass, and Slack's formula a rough one for the crystal, with no scattering calculated and the anharmonicity guessed from Poisson's ratio. In our test on 51 measured crystals, with r²SCAN's elastic constants, Slack's was typically off by a factor of 2.6, either way. The ground state's own program gives the stresses. Our own scripts fit the elastic constants to them, and apply the published formulas."}, "structure": {"cell": {"a": 3.159, "c": 4.119}, "sites": [["Pt", "1a", 0, 0, 0], ["Hg", "1d", 0.5, 0.5, 0.5]], "relaxed_in": "vdW-DF2", "starting_structure": "a measured one from the Crystallography Open Database"}, "values": {"longitudinal_sound_speed_of_a_polycrystal_in_km/s": 2.62, "shear_sound_speed_of_a_polycrystal_in_km/s": 0.92, "Debye_mean_of_the_sound_speeds_in_km/s": 1.01, "highest_sound_speed_in_any_direction_in_km/s": 2.86, "lowest_sound_speed_in_any_direction_in_km/s": 0.71, "acoustic_impedance_of_a_polycrystal_in_MRayl": 41.9, "Debye_temperature_from_the_elastic_constants_in_K": 110, "least_lattice_thermal_conductivity_at_300_K_by_Cahill's_model_in_W/(m_K)": 0.32, "lattice_thermal_conductivity_at_300_K_by_Slack's_formula_in_W/(m_K)": null}, "notes_on_the_results": {"notes": ["Sound, from the elastic constants by VASP's vdW-DF2: in a polycrystal 2.62 km/s lengthwise and 0.92 in shear, from a bulk modulus of 91.8 GPa, a shear modulus of 13.5 GPa and a density of 15.98 g/cm³. Its acoustic impedance is 41.9 MRayl.", "The three waves' speeds in km/s are 2.86, 0.73 and 0.71 along a; 2.74, 0.71 and 0.71 along c. Over all directions they range from 0.71 to 2.86.", "Debye temperature: 110 K, from a mean speed of 1.01 km/s, which is over the single crystal's directions and weights the slowest waves most.", "Cahill's model gives 0.32 W/(m K) at 300 K for the conductivity that its lattice would have as a glass, which is roughly the least that it could have.", "In vdW-DF2 it is a metal, whose electrons carry and scatter heat, so Slack's estimate is left out."]}, "run_times": {"this_calculation": ["The learned potential PET-OMat, finite-difference Hessian to precondition DFT's relaxation, 4 runs (2 atoms): 1 s each on 4 vCPUs (Intel Xeon), summing to 4 s.", "VASP, vdW-DF2 relaxation in a fixed cell for the elastic constants, 4 runs (2 atoms, 13,520 k-points, 1 step): 3.2 to 33 min each on 16 vCPUs (AMD EPYC), summing to 57 min.", "Together these used 15 vCPU-hours."]}}